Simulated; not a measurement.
{"formula": "Sc0.5Y0.5Si", "space_group": "Cmcm", "property": "random alloy", "of": {"alloy": "Sc1-xYxSi", "x": 0.5}, "method": {"name": "r²SCAN on a special quasirandom cell of 60 atoms, at 0 K and without the entropy of mixing", "program": "The DFT code, and icet 4.0 for the arrangement", "known_error": "We have no test on such alloys, and in our tests on eight alloys of two metals, the mixing energy missed the measured or fitted one by 17 meV per atom on average, and by 48 in Cu–Au."}, "notes": ["Neither end member was found to have moments, and the cell was calculated without spin.", "The formation energy is relative to hcp Sc (ferromagnetic in r²SCAN, unlike the real metal; the moments lower that metal by about 40 meV per Sc atom), hcp Y (ferromagnetic in r²SCAN, unlike the real metal; the moments lower that metal by about 40 meV per Y atom) and diamond Si."], "structure": {"cell": {"a": 4.149, "b": 10.25, "c": 3.754}, "sites": [[{"Sc": 0.5, "Y": 0.5}, "4c", 0, 0.1398, 0.25], ["Si", "4c", 0, 0.4219, 0.25]], "relaxed_in": "r²SCAN", "starting_structure": "one between the relaxed ScSi and YSi, both begun in the structure of ScSi, which is a calculated one from the Materials Project"}, "values": {"mixing_energy_meV_per_atom": 30.1, "interaction_parameter_eV_per_shared_site": 0.241, "formation_energy_eV_per_atom": -0.855, "density_g_per_cm3": 3.95, "volume_Å3_per_atom": 19.96, "volume_above_vegards_law_percent": 0.5}, "ground_state": {"method": "r²SCAN", "program": "dft", "energy_above_hull_meV_per_atom": 30}, "notes_on_the_results": {"notes": ["The mixing energy takes the end members on the cell's own k-points, and would be 30.4 meV per atom with them on their usual meshes. In our tests on small cells of metals, the k-points left errors of up to 4 meV per atom in the mixing energy.", "The structure is the supercell's average, in ScSi's symmetry, and the atoms lie up to 0.12 Å from its sites. A learned potential took the relaxation's first steps, and DFT finished it.", "Another structure of this formula, one from OQMD in space group Amm2, lies 2 meV per atom above the crystal, which counts as a tie, and has nearly the same volume."]}, "run_times": {"this_property": ["r²SCAN single point, 12 runs: from 4 s (4 atoms, 144 k-points, spin-polarised) to 20 s (8 atoms, 270 k-points, spin-polarised, light settings) on 4 vCPUs, summing to 99 s.", "r²SCAN relaxation, 2 runs (4 atoms): 7 s (480 k-points, 6 steps) and 33 s (2,880 k-points, 5 steps) on 4 vCPUs (Intel Xeon).", "r²SCAN single point with band energies (4 atoms, 560 k-points, bands at 491 k-points): 6 s on 4 vCPUs (AMD EPYC 9R45).", "The learned potential PET-MAD, first guess at the structure, which DFT may not use (4 atoms): 7 s on 4 vCPUs (AMD EPYC).", "r²SCAN single point, 11 runs: from 4 s (4 atoms, 120 k-points, spin-polarised) to 25 s (4 atoms, 1,200 k-points) on 4 vCPUs (Intel Xeon), summing to 1.8 min.", "r²SCAN single point, 4 runs: from 7 s (8 atoms, 256 k-points, spin-polarised, light settings) to 1.8 min (60 atoms, 80 k-points) on 16 vCPUs (Intel Xeon), summing to 2.3 min.", "r²SCAN relaxation (4 atoms, 448 k-points, 6 steps): 10 s on 4 vCPUs (Intel Xeon).", "r²SCAN relaxation, 2 runs (5 steps): 15 s (4 atoms, 2,496 k-points) and 86 s (60 atoms, 36 k-points) on 16 vCPUs (Intel Xeon).", "r²SCAN single point with band energies (4 atoms, 480 k-points, bands at 401 k-points): 11 s on 4 vCPUs (Intel Xeon).", "The learned potential PET-MAD, relaxations of the shaken end members, with the choice of their supercell (60 atoms): 20 s on 4 vCPUs (AMD EPYC).", "icet and the learned potential PET-MAD, search for a special quasirandom structure, and its relaxation to start DFT from (60 atoms): 21 s on 4 vCPUs (AMD EPYC).", "Together these used 85 vCPU-minutes.", "Its runs, timed or not, include those on its pure end members."]}}